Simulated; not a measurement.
{"series": "Loss of X from RuX as a radical, in the gas", "what_changes": "the ligand X", "about": "These values are gathered from the members' own records, and the series may have further members that aren't given here. A pair of members is compared in the methods that have both. The methods disagree on it if two put it in opposite orders, each by more than any stated margin, and it's otherwise too close to tell if one is within that margin. Signs are counted likewise. A percentage is null where the mean size is within the margin. Agreement between methods doesn't show that they're right.", "quantities": [{"quantity": "the reaction's enthalpy at 298 K, in kJ/mol", "methods_and_checks": ["Single points, in Gaussian bases, on PBE0-D3(BJ) structures, with shared vibrational and spin–orbit terms. CCSD(T) is in a triple-zeta basis, with MP2's correction to quadruple zeta. A member may never have been made. The check that follows covers only the members that are marked as within it. On 30 measured transition metals' bond enthalpies (nearly all to F, Cl or methyl, and none of them to Zr or Hf), ωB97M-V is off by a mean of 18 kJ/mol (4.8%), and passes the marks that were set beforehand."], "members": [{"member": "RuF (X = F)", "note": "ωB97M-V's reaction energy is 33 kJ/mol above CCSD(T)'s 397 (both electronic), so the main value is unsure. RuF has a degenerate ground state, whose spin–orbit lowering (about 17 kJ/mol to first order) is treated only roughly, and may be missed in part or wholly. Every method shares that error. Ru has a degenerate ground state, whose spin–orbit lowering (about 17 kJ/mol to first order) is treated only roughly, and may be missed in part or wholly. Every method shares that error.", "ωB97M-V": 428.2, "PBE0-D3(BJ)": 393.7, "r²SCAN-D4": 411.4, "ωB97M(2)": 406.7, "CCSD(T)": 394.9}, {"member": "RuCl (X = Cl)", "note": "ωB97M-V's reaction energy is 30 kJ/mol above CCSD(T)'s 343 (both electronic), so the main value is unsure. RuCl has a degenerate ground state, whose spin–orbit lowering (about 17 kJ/mol to first order) is treated only roughly, and may be missed in part or wholly. Every method shares that error. Ru has a degenerate ground state, whose spin–orbit lowering (about 17 kJ/mol to first order) is treated only roughly, and may be missed in part or wholly. Every method shares that error. The DFT code warned of RuCl in CCSD(T) (reference not lowest), so that method's value is less sure.", "ωB97M-V": 370.2, "PBE0-D3(BJ)": 346.4, "r²SCAN-D4": 352.8, "ωB97M(2)": 348.9, "CCSD(T)": 340.0}, {"member": "RuBr (X = Br)", "note": "RuBr has a degenerate ground state, whose spin–orbit lowering (about 18 kJ/mol to first order) is treated only roughly, and may be missed in part or wholly. Every method shares that error. Ru has a degenerate ground state, whose spin–orbit lowering (about 17 kJ/mol to first order) is treated only roughly, and may be missed in part or wholly. Every method shares that error. The DFT code warned of RuBr in CCSD(T) (reference not lowest), so that method's value is less sure.", "ωB97M-V": 314.4, "PBE0-D3(BJ)": 300.6, "r²SCAN-D4": 307.2, "ωB97M(2)": 305.4, "CCSD(T)": 299.0}, {"member": "RuI (X = I)", "note": "RuI has a degenerate ground state, whose spin–orbit lowering (about 19 kJ/mol to first order) is treated only roughly, and may be missed in part or wholly. Every method shares that error. Ru has a degenerate ground state, whose spin–orbit lowering (about 17 kJ/mol to first order) is treated only roughly, and may be missed in part or wholly. Every method shares that error. The DFT code warned of RuI in CCSD(T) (reference not lowest), so that method's value is less sure.", "ωB97M-V": 262.8, "PBE0-D3(BJ)": 251.9, "r²SCAN-D4": 255.4, "ωB97M(2)": 258.1, "CCSD(T)": 251.4}], "agreement": {"margin": 4.0, "all methods": {"on_each_member's_sign": {"agree": 4, "disagree": 0}, "on_each_pair's_order": {"agree": 6, "disagree": 0}}, "PBE0-D3(BJ) against ωB97M-V": {"on_each_member's_sign": {"agree": 4, "disagree": 0}, "on_each_pair's_order": {"agree": 6, "disagree": 0}, "mean_difference": -20.7, "mean_absolute_difference_as_percent_of_the_mean_size": 6.0, "mean_absolute_difference_in_changes_between_members_as_percent_of_their_mean_size": 14.6}, "r²SCAN-D4 against ωB97M-V": {"on_each_member's_sign": {"agree": 4, "disagree": 0}, "on_each_pair's_order": {"agree": 6, "disagree": 0}, "mean_difference": -12.2, "mean_absolute_difference_as_percent_of_the_mean_size": 3.5, "mean_absolute_difference_in_changes_between_members_as_percent_of_their_mean_size": 7.2}, "ωB97M(2) against ωB97M-V": {"on_each_member's_sign": {"agree": 4, "disagree": 0}, "on_each_pair's_order": {"agree": 6, "disagree": 0}, "mean_difference": -14.1, "mean_absolute_difference_as_percent_of_the_mean_size": 4.1, "mean_absolute_difference_in_changes_between_members_as_percent_of_their_mean_size": 11.4}, "CCSD(T) against ωB97M-V": {"on_each_member's_sign": {"agree": 4, "disagree": 0}, "on_each_pair's_order": {"agree": 6, "disagree": 0}, "mean_difference": -22.6, "mean_absolute_difference_as_percent_of_the_mean_size": 6.6, "mean_absolute_difference_in_changes_between_members_as_percent_of_their_mean_size": 14.6}}}, {"quantity": "the length of the bond that breaks, in Å", "methods_and_checks": ["Relaxed in PBE0-D3(BJ), in the DFT code. On 33 measured gas-phase bond lengths, PBE0-D3(BJ) is off by a mean of 0.009 Å (0.5%), and passes the marks that were set beforehand."], "members": [{"member": "RuF (X = F)", "PBE0-D3(BJ)": 1.903}, {"member": "RuCl (X = Cl)", "PBE0-D3(BJ)": 2.254}, {"member": "RuBr (X = Br)", "PBE0-D3(BJ)": 2.391}, {"member": "RuI (X = I)", "PBE0-D3(BJ)": 2.565}]}]}